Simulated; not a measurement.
{"formula": "Sr3LaBi3", "space_group": "P2_13", "property": "electric field gradients and quadrupole couplings", "method": {"name": "r²SCAN+rVV10", "program": "dft", "known_error": "In our tests on 74 crystals, 83 quadrupole couplings of various elements lay typically 10% from the measured ones, and within 25% four times in five, though small ones can be far off."}, "notes": ["The gradients are for atoms at rest. Vzz is the tensor's principal value of largest size. A coupling is the size of eQVzz/h, for the isotope's tabulated quadrupole moment Q (Stone, IAEA, INDC(NDS)-0833, 2021, and for Bi arXiv:2503.19488). A site's number counts its element's sites in the structure's order. The gradients are calculated with harder PAW data than usual, which can change the gradients at elements other than Bi by about a tenth.", "Spin–orbit coupling is left out, which can move the gradients at and beside Bi. In our tests it moved some heavy elements' by next to nothing, and Bi's in Bi₂Se₃ by over half.", "The remaining notes are on the crystal's structure and ground state.", "The ground state's band edges weren't searched for again with spin–orbit coupling, so its gap with that may be too wide. The ground state's two gaps alone don't show whether spin–orbit coupling has inverted the bands.", "Without spin–orbit coupling, the gap in r²SCAN+rVV10 of a compound of Pb, Bi or Po can be far wider than the real one, as it is in PbTe and Bi₂Te₃.", "With spin–orbit coupling a gap in r²SCAN+rVV10 is usually too narrow, unless the bands are inverted, so it needn't be nearer the real one than the gap without."], "structure": {"cell": {"a": 10.04}, "sites": [["Sr", "4a", 0.0709, 0.0709, 0.0709], ["Sr", "4a", 0.574, 0.574, 0.574], ["Sr", "4a", 0.8174, 0.8174, 0.8174], ["La", "4a", 0.3187, 0.3187, 0.3187], ["Bi", "12b", 0.0054, 0.25, 0.3801]], "relaxed_in": "r²SCAN+rVV10", "starting_structure": "a guess, made by putting other elements into another crystal's structure, and relaxing or resizing it with learned potentials"}, "values": {"sites": {"Sr1": {"Vzz_1e21_V_per_m2": -1.9, "asymmetry": 0.0, "isotope": "87Sr", "quadrupole_coupling_size_MHz": 14.0, "highest_NQR_line_MHz": 2.34}, "Sr2": {"Vzz_1e21_V_per_m2": -1.84, "asymmetry": 0.0, "isotope": "87Sr", "quadrupole_coupling_size_MHz": 13.6, "highest_NQR_line_MHz": 2.27}, "Sr3": {"Vzz_1e21_V_per_m2": -1.4, "asymmetry": 0.0, "isotope": "87Sr", "quadrupole_coupling_size_MHz": 10.3, "highest_NQR_line_MHz": 1.72}, "La": {"Vzz_1e21_V_per_m2": -2.94, "asymmetry": 0.0, "isotope": "139La", "quadrupole_coupling_size_MHz": 14.6, "highest_NQR_line_MHz": 3.13}, "Bi": {"Vzz_1e21_V_per_m2": 16.1, "asymmetry": 0.11, "Vzz_axis": "at 81° to its shortest bond (to La)", "isotope": "209Bi", "quadrupole_coupling_size_MHz": 164, "highest_NQR_line_MHz": 27.3}}}, "ground_state": {"method": "r²SCAN+rVV10", "program": "dft", "energy_above_hull_meV_per_atom": 0, "magnetic_order": "none"}, "notes_on_the_results": {"notes": ["Among the atoms of Bi, Vzz lies along 12 different directions.", "By Löwdin's projections, Bi's p orbital along the axis of Vzz holds 1.29 electrons, and the two across it 1.32 each on average. These counts move charge from anions to cations, so they compare only between sites with like neighbours, and to about 0.03 electron. In our tests an imbalance of under 0.2 electron followed the gradient poorly."]}, "run_times": {"this_property": ["r²SCAN+rVV10 single point with electric field gradients (28 atoms, 54 k-points, 800 eV cutoff): 37 s on 16 vCPUs (AMD EPYC).", "r²SCAN+rVV10 single point (28 atoms, 54 k-points): 23 s on 16 vCPUs (AMD EPYC).", "Together these used 16 vCPU-minutes."]}}